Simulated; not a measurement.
{"formula": "Ba4As2S", "space_group": "Fd-3m", "property": "refractive index and optical absorption", "method": {"name": "r²SCAN+rVV10 by independent particles, moved to HSE06's gap, without excitons, local fields, phonons or spin–orbit coupling", "program": "dft", "known_error": "In our tests on 54 crystals with direct gaps over 1.2 eV, it missed the refractive index measured below the gap by 3% on average, while Abbe numbers were about a quarter too high, and absorption near the edge was often only half the measured."}, "notes": ["The onsets share the error of HSE06's gap. In our tests on 150 semiconductors to which it gave 1 to 4 eV, HSE06 missed the measured gap by 0.3 eV on average, and was up to about 1 eV too narrow in ionic ones."], "caution": "Some of these results are doubtful; see the notes after them.", "values": {"refractive_index_at_long_wavelengths": 2.36, "electronic_permittivity": 5.58, "refractive_index_at_589_nm": 2.78, "abbe_number": null, "onset_of_direct_absorption_at_1_per_μm_eV": 2.12, "onset_above_band_gap_eV": 0.62, "onset_of_direct_absorption_at_10_per_μm_eV": 2.51, "direct_absorption_at_589_nm_per_μm": 0.9, "efficiency_of_an_ideal_solar_cell_0.5_μm_thick_by_direct_absorption_percent": 21.9}, "structure": {"origin_choice": 2, "cell": {"a": 13.466}, "sites": [["Ba", "32e", 0.2409, 0.2409, 0.2409], ["As", "16c", 0, 0, 0], ["S", "8b", 0.375, 0.375, 0.375]], "relaxed_in": "r²SCAN+rVV10", "starting_structure": "a calculated one from the Alexandria database"}, "ground_state": {"method": "r²SCAN+rVV10", "program": "dft", "energy_above_hull_meV_per_atom": 164, "magnetic_order": "none"}, "notes_on_the_results": {"notes": ["Every transition is moved up by 0.45 eV, which makes the least direct gap 1.50 eV, as in HSE06. That is also its band gap.", "The transition across r²SCAN+rVV10's least direct gap, at Γ, is weak: its Kane energy 2|p|²/m is 0.37 eV, as a mean over polarisations. That is summed over the 3 transitions within about 0.03 eV of the lowest. The first transition at that point whose mean Kane energy is 1 eV or more lies 0.74 eV higher.", "Direct absorption that is under 1 per μm, but can still matter in a thick piece, begins at the least direct gap of 1.50 eV.", "Up to 8 eV, the mean ε₂, smoothed by 0.1 eV, has peaks of 7.4 at 3.4 eV, 6.9 at 4.9 eV, 4.9 at 6.5 eV and 5.0 at 7.0 eV.", "Light of 589 nm lies above the direct gap, so the index there is the real part of a complex one, which we haven't tested and which can change fast with the wavelength. The index rises by 0.4713 from 656 to 486 nm, for an Abbe number of 3.8, which doesn't count, since the crystal absorbs at or near those wavelengths.", "Sunlight (AM1.5G) offers 29.0 mA/cm² above the band gap of 1.50 eV, of which a film 500 nm thick on a mirror, with no reflection at its front, absorbs 19.9. With only the radiative loss of a perfect absorber with that gap, a film's efficiency would be 21.9%.", "The remaining notes are on the crystal's structure and ground state.", "The crystal lies 164 meV per atom above another structure of this formula, one built by analogy with a form of Ca₄As₂S, in space group I-42d.", "At its size, the gap in r²SCAN+rVV10 is typically 20 to 40% too narrow, by our tests, and can be under half the real one."]}, "run_times": {"this_property": ["HSE06 single point with band energies (14 atoms, 3×3×3 k-mesh, bands at 3 k-points): 26 s on 16 vCPUs (AMD EPYC).", "r²SCAN+rVV10 single point with independent-particle optics (14 atoms, 3×3×3 k-mesh, 217 bands, k·p interpolation between the k-points): 54 s on 4 vCPUs (AMD EPYC).", "r²SCAN+rVV10 single point with independent-particle optics (14 atoms, 3×3×3 k-mesh, 1 k-point for the optics, 66 empty bands): 35 s on 4 vCPUs (AMD EPYC).", "Together these used 13 vCPU-minutes."]}}